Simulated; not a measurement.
{"formula": "TaNiRh2", "space_group": "P4/mmm", "property": "magnetic moments under pressure", "method": {"name": "r²SCAN, from cells of slightly less and more volume with the shape and atoms relaxed, at 0 K", "program": "dft", "known_error": "In our tests of r²SCAN on three strongly magnetic metals, the net moment's fall with pressure was within 12% of the measured one in two of them, but three times too small in YFe₂, and in 29 crystals whose d ln m/d ln V was 1 or more, another meta-GGA found no magnetic order in half, and typically differed by a factor of two in the rest."}, "notes": ["The values leave out spin–orbit coupling.", "The remaining notes are on the crystal's structure and ground state.", "r²SCAN can give a metal moments that are too large, or that the real one lacks, and can choose the wrong order."], "values": {"log_moment_slope_with_log_volume": 1.7, "hydrostatic_bulk_modulus_GPa": 265}, "structure": {"cell": {"a": 3.861, "c": 3.682}, "sites": [["Ta", "1a", 0, 0, 0], ["Ni", "1c", 0.5, 0.5, 0], ["Rh", "2e", 0, 0.5, 0.5]], "relaxed_in": "r²SCAN", "starting_structure": "a calculated one from the Alexandria database"}, "ground_state": {"method": "r²SCAN", "program": "dft", "energy_above_hull_meV_per_atom": 0, "magnetic_order": "ferromagnetic"}, "notes_on_the_results": {"notes": ["With 2% less and more volume (steps of 0.02 in ln V), and the shape and atoms relaxed, in the same magnetic order, the pressure changes by +5.55 and −5.05 GPa, which is a bulk modulus of 265 GPa. Each 1% of volume changes a by 0.36% and c by 0.27%.", "The integral of the spin density's size, which is 0.28 μB per atom, changes by −3.41% when squeezed and by +3.41% when stretched, so d ln m/d ln V is 1.70. The net moment changes by −0.013 and +0.012 μB per formula unit."]}, "run_times": {"this_property": ["r²SCAN relaxation in a fixed cell, 5 runs (4 atoms, 3,744 k-points, spin-polarised, 1 step): 10 to 16 s each on 16 vCPUs, summing to 60 s."]}}